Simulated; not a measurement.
{"formula": "CrMo2Se2S4", "space_group": "R3m", "property": "magnetic ordering temperature, exchange couplings and magnons", "method": {"name": "r²SCAN linear response, with a classical Monte Carlo", "program": "The DFT code and UppASD 6.0.2", "known_error": "On insulators it came within a fifth of the measured ordering temperature for 10 of 16 in our first test, but within a quarter for only 3 of 11 in a second, where it gave 0.5 to 5 times the measured one."}, "notes": ["These values belong to the calculated collinear order, which may well not be the real one, and another order would have others.", "The spins are turned slightly, with all the electrons free to relax, and the energy is mapped on E = −Σ J e·e over pairs of unit vectors, so a positive J favours parallel spins.", "The response is on a k-mesh of 50 points, with 372 empty bands and a smearing of 0.05 eV.", "The model leaves out anisotropy, which can hold a collinear order against a small gain.", "The Curie–Weiss temperature is much rougher than an ordering temperature, and can have the wrong sign where couplings compete.", "A coupling's neighbours are the number of such pairs that an atom of its first site has, on average.", "With the same couplings, quantum spins S would have mean-field and Curie–Weiss temperatures (S + 1)/S times as large as these classical ones.", "For Cr, Mn, Fe and Ni, r²SCAN's couplings are about 1.1 to 1.7 times too strong (judging by Alaei et al., arXiv:2504.15764). Classical spins order too low, which partly hides that in the temperature.", "The remaining notes are on the crystal's structure and ground state.", "r²SCAN+rVV10 can choose the wrong magnetic order, or give one to a crystal that really has none."], "caution": "Some of these results are doubtful; see the notes after them.", "values": {"neel_temperature_K": null, "mean_field_temperature_K": null, "curie_weiss_temperature_K": -1420, "model_keeps_the_order": false, "magnon_bandwidth_meV": null, "mean_spins_with_what_they_induce_μB": {"Cr": 1.54}, "chief_couplings": [{"pair": "Cr–Cr", "distance_Å": 3.2, "neighbours": 2, "spins": "opposed", "J_meV": -93.3}, {"pair": "Cr–Cr", "distance_Å": 3.2, "neighbours": 4, "spins": "half opposed", "J_meV": -34.6}, {"pair": "Cr–Cr", "distance_Å": 5.56, "neighbours": 2, "spins": "opposed", "J_meV": -19.3}, {"pair": "Cr–Cr", "distance_Å": 6.4, "neighbours": 2, "spins": "opposed", "J_meV": 15.4}, {"pair": "Cr–Cr", "distance_Å": 6.4, "neighbours": 2, "spins": "opposed", "J_meV": -0.9}, {"pair": "Cr–Cr", "distance_Å": 6.42, "neighbours": 2, "spins": "parallel", "J_meV": -6.1}, {"pair": "Cr–Cr", "distance_Å": 8.47, "neighbours": 2, "spins": "parallel", "J_meV": -2.7}, {"pair": "Cr–Cr", "distance_Å": 8.47, "neighbours": 8, "spins": "half opposed", "J_meV": -1.5}]}, "structure": {"cell": {"a": 3.203, "c": 56.737}, "sites": [["Cr", "3a", 0, 0, 0], ["Mo", "3a", 0, 0, 0.2213], ["Mo", "3a", 0, 0, 0.4454], ["Se", "3a", 0, 0, 0.3052], ["Se", "3a", 0, 0, 0.3615], ["S", "3a", 0, 0, 0.0849], ["S", "3a", 0, 0, 0.1394], ["S", "3a", 0, 0, 0.5274], ["S", "3a", 0, 0, 0.5819]], "relaxed_in": "r²SCAN+rVV10", "starting_structure": "a calculated one from the Alexandria database"}, "ground_state": {"method": "r²SCAN+rVV10", "program": "dft", "energy_above_hull_meV_per_atom": 62, "magnetic_order": "antiferromagnetic"}, "notes_on_the_results": {"notes": ["In this calculation it is an insulator. That is judged on a k-mesh, between whose points so narrow a gap may close.", "All of one atom's couplings add up to: Cr +207 meV. In such a sum each counts as positive where it favours this order. The model fades them out between 7 and 14 Å, and each sum is of the faded ones, though the chief couplings are given whole. Pairs that the crystal's symmetry relates have different couplings in this order, which no Heisenberg model on a rigid lattice would give. The couplings are therefore averaged, and then add up to: Cr +34.7 meV. In the model, parallel spins lie 201 meV per spin above this order, with the structure held.", "Cooled in UppASD, the model ends in a spiral or canted state, 94 meV per spin below this order. That gain is 84.5% of the cooled state's energy. In that state the Cr–Cr pairs at 3.20 Å that are parallel in this order have a mean cosine of −1.00, and the Cr–Cr pairs at 3.20 Å that are opposed in this order have a mean cosine of 0.00. That is for the averaged couplings. With those that were calculated, a small turn lowers this order's energy.", "In a classical Monte Carlo (UppASD) the cooled state orders at 361 K, against 864 K in mean field. Since that state isn't the collinear order that was calculated, neither of its temperatures is given as a value. Couplings from small turns may not hold so far from the calculated order, so they suggest only that turning some spins would lower it. In one direction its order has next to no stiffness, since its layers or chains are hardly coupled or since couplings cancel, and a lone layer or chain of such spins never quite orders. So the Monte Carlo's figure is only an estimate: the temperature at which the order spreads across the finite sample that was simulated, or across one of its layers. Whether and where the real crystal orders would depend on its anisotropy and on quantum fluctuations, which are left out.", "The remaining notes are on the crystal's structure and ground state.", "The crystal's relaxation began in space group P3m1 with 9 atoms in the primitive cell, and didn't keep that symmetry.", "Calculated moments can open a gap as narrow as this crystal's in one that is really a metal, as r²SCAN's do in TaSe₂, though a real gap may also be wider."]}, "run_times": {"this_property": ["r²SCAN single point (36 atoms, 24 k-points, spin-polarised, light settings): 25 s on 16 vCPUs (AMD EPYC).", "r²SCAN single point with exchange couplings (36 atoms, 50 k-points, spin-polarised): 15 min on 32 vCPUs (AMD EPYC).", "UppASD, classical Heisenberg Monte Carlo temperature scan with the model's ground state (4 spins and 144 couplings per cell, supercells of some thousands of spins): 35 s on 16 vCPUs (Intel Xeon).", "Together these used 8.1 vCPU-hours."]}}